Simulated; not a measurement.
{"formula": "LiCu2O3", "space_group": "Pmmn", "property": "relaxed structure and formation energy", "method": {"name": "r²SCAN", "program": "dft", "known_error": "On oxides and halides in our tests, it missed measured formation enthalpies by 0.07 eV per atom and volumes by 1% on average. Its competing phases and elements may have used any of our builds. Put on one zero, their energies agreed within 0.13 meV per atom in nine of ten, but about one magnetic run in fifty ended in another state."}, "notes": ["A learned potential took the relaxation's first steps, and DFT finished it. No distortion of lower symmetry was looked for, except any that an order of spins or orbitals brings, so the crystal may be unstable against one.", "The hull is built from a list of measured and predicted phases of these elements, in the same method. Most of those were relaxed by a learned potential and then loosely by DFT, which in a few left the potential's cell as it was.", "In our tests the cohesive energies of 22 transition metals missed by 0.4 eV per atom on average, and a compound carries its elements' errors in proportion.", "The states at the Fermi level are averaged over about 0.1 eV.", "A label such as O1 counts that element's sites, in the structure's order.", "The formation energy is relative to bcc Li, fcc Cu and O₂ molecules.", "Our list of phases has no other structure of this formula, so none was compared."], "caution": "Some of these results are doubtful; see the notes after them.", "values": {"formation_energy_eV_per_atom": -1.082, "energy_above_hull_meV_per_atom": 28, "cohesive_energy_eV_per_atom": 4.06, "band_gap_eV": 0.0, "states_at_fermi_level_per_eV_per_atom": 0.29, "unenhanced_sommerfeld_coefficient_mJ_per_K2_per_mol_of_atoms": 0.67, "density_g_per_cm3": 5.22, "volume_Å3_per_atom": 9.64, "magnetic_order": "none", "dimensions_of_bonding": 3, "is_polar": false, "nearest_neighbours_Å": {"Cu–O": 1.83, "Li–O": 1.97}, "neighbours": {"Li": "6 O (2 at 1.97, 2 at 2.09 and 2 at 2.50 Å) [LiO₆ octahedron, uneven bonds, angles 76 to 102°]", "Cu": "4 O (1 at 1.83, 1 at 1.88 and 2 at 1.90 Å) [CuO₄ square, angles 83 to 97°]", "O1": "2 Cu at 1.83 Å and 2 Li at 1.97 Å", "O2": "3 Cu (1 at 1.88 and 2 at 1.90 Å) and 2 Li at 2.09 and 2.50 Å"}, "shortest_distances_of_other_pairs_Å": {"Cu–Cu": 2.82, "Li–Cu": 2.91, "Li–Li": 3.32}, "lowest_mixture_of_other_formulas": [{"formula": "LiCuO2", "space_group": "P2_1/c", "share_of_atoms": 0.667, "formation_energy_eV_per_atom": -1.28, "structure_is_from": "OQMD"}, {"formula": "CuO", "space_group": "C2/c", "share_of_atoms": 0.333, "formation_energy_eV_per_atom": -0.771, "structure_is_from": "the Materials Project"}], "energy_above_that_mixture_meV_per_atom": 28}, "structure": {"origin_choice": 2, "cell": {"a": 3.75, "b": 9.292, "c": 3.322}, "sites": [["Li", "2a", 0.25, 0.25, 0.1976], ["Cu", "4e", 0.25, 0.5899, 0.3057], ["O", "2b", 0.25, 0.75, -0.0175], ["O", "4e", 0.25, 0.0807, 0.6117]], "relaxed_in": "r²SCAN", "before_relaxation": {"source": "a calculated one, made by putting other elements into a structure from the Materials Project or the Crystallography Open Database and relaxing it with the learned potential PET-OMat", "space_group": "Pmmn", "origin_choice": 2, "cell": {"a": 3.76, "b": 9.508, "c": 3.45}, "sites": [["Li", "2a", 0.25, 0.25, 0.1929], ["Cu", "4e", 0.25, 0.5908, 0.3119], ["O", "2b", 0.25, 0.75, 0.0036], ["O", "4e", 0.25, 0.0824, 0.5911]]}}, "notes_on_the_results": {"notes": ["Through its 6 O, Li shares edges with 2 Li and 4 Cu, and corners with 2 Li (Li–O–Li 145°) and 8 Cu. Through its 4 O, Cu shares edges with 2 Li and 2 Cu, and corners with 4 Li and 3 Cu (Cu–O–Cu 108 to 163°).", "The relaxed crystal is itself among the listed phases, one from Alexandria.", "No lower state came from starting with parallel or opposed spins.", "By the formula's charges, there are holes on its Cu or its anions, which r²SCAN may spread too far. So the real crystal may have moments or a gap, as most other salts with such holes do in our calculations."]}, "run_times": {"relaxation_and_ground_state": ["The learned potential PET-MAD, first guess at the structure, which DFT may not use (12 atoms): 11 s on 4 vCPUs (Intel Xeon).", "r²SCAN single point, 13 runs (12 atoms): from 4 s (168 k-points, light settings) to 13 s (168 k-points, spin-polarised, light settings) on 4 vCPUs (AMD EPYC), summing to 2.0 min.", "r²SCAN single point, 6 runs (24 atoms, 96 k-points, spin-polarised, light settings): 5 to 14 s each on 16 vCPUs, summing to 45 s.", "r²SCAN relaxation (12 atoms, 336 k-points, 6 steps): 6 s on 16 vCPUs (AMD EPYC).", "r²SCAN single point with band energies (12 atoms, 378 k-points, bands at 314 k-points): 8 s on 16 vCPUs (AMD EPYC).", "Together these used 25 vCPU-minutes."]}}